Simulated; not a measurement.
{"formula": "CuRuO3", "space_group": "Im-3", "property": "magnetocrystalline anisotropy and orbital moments", "method": {"name": "r²SCAN with spin–orbit coupling, by second variation with a local stand-in for r²SCAN's exchange–correlation kernel in the spins' response", "program": "dft", "known_error": "On 20 ferromagnetic metals in our tests, given their measured structures and orders, it had the measured easy direction for 15 and the anisotropy constant within a factor of two for 10, but another order can reverse its sign."}, "notes": ["These values belong to the calculated collinear order, which may well not be the real one, and another order would have others.", "The finest k-mesh has 216 points, with 117 empty bands and a smearing of 0.1 eV.", "The remaining notes are on the crystal's structure and ground state.", "r²SCAN+U can choose the wrong magnetic order, or give one to a crystal that really has none."], "caution": "The crystal's structure or ground state is in some doubt; see the notes after the results.", "values": {"anisotropy_constant_MJ_per_m3": null}, "structure": {"cell": {"a": 7.389}, "sites": [["Cu", "2a", 0, 0, 0], ["Cu", "6b", 0, 0.5, 0.5], ["Ru", "8c", 0.25, 0.25, 0.25], ["O", "24g", 0, 0.1769, 0.3094]], "relaxed_in": "r²SCAN+U (U = 3 eV on Cu)", "starting_structure": "a calculated one from the Open Quantum Materials Database"}, "ground_state": {"method": "r²SCAN+U", "program": "dft", "energy_above_hull_meV_per_atom": 89, "magnetic_order": "ferrimagnetic"}, "notes_on_the_results": {"notes": ["None of the figures below is given as a value, since it is an oxide or a halide that comes out as a metal, which is often false and then spoils the anisotropy.", "Spin–orbit coupling is added to the collinear state by second variation. In r²SCAN the spin moments within atomic spheres are Cu1 0.14, Cu2 −0.40, Ru 1.04, O 0.12 μB. This calculation leaves out the U, so its moments and gap differ from the ground state's. The net spin moment gives μ₀M = 0.35 T.", "Orbital moments within atomic spheres, in second variation, with the spins along a, and positive where parallel to the atom's spin: Cu1 0.037; Cu2 0.023; Ru 0.028; O 0.005 μB.", "In the calculated order, spins are opposed in all of the Cu2–Ru pairs at 3.20 Å and in none of the Cu2–Cu2 pairs at 3.69 Å. An element's sites are numbered as they come in the structure. The real crystal's pattern can be another.", "The remaining notes are on the crystal's structure and ground state.", "The crystal comes out as a metal with its U, which suits insulators: a U favours moments, and an order of charges or orbitals that would open a gap can be missed.", "The ground state leaves out spin–orbit coupling, which is strong on Ru, and can change or remove the moments, and with them the order and any gap."]}, "run_times": {"this_property": ["r²SCAN single point with force-theorem magnetic anisotropy (20 atoms, 6×6×6 k-mesh, spin-polarised): 38 s on 16 vCPUs (AMD EPYC)."]}}